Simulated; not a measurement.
{"formula": "K3Ta3Si2O13", "space_group": "P-62m", "property": "effective masses", "method": {"name": "r²SCAN without spin–orbit coupling or phonons, as the bare bands' conductivity masses, averaged over each edge's carriers at 300 K", "program": "The DFT code and BoltzTraP2 26.3.1", "known_error": "We have no test on bands as narrow as its holes', whose masses depend strongly on the functional, and whose real carriers often hop as small polarons, while in our tests the electrons' masses of 12 semiconductors were 8% off HSE06's."}, "notes": ["A carrier's mass is the harmonic mean over directions.", "The distance to the next band is the least at one k-point, among the states within 0.1 eV of the edge.", "Spin–orbit coupling on its heavy atoms can change the masses markedly.", "The remaining notes are on the crystal's structure and ground state.", "A real form can lie above another if it is made at high pressure or temperature. DFT can also misrank two forms, as r²SCAN puts rutile above anatase, and hcp Co above bcc.", "In a wide-gap oxide of Ti, V, Nb, Ta, Mo or W, the gap in r²SCAN is typically 0 to 15% below the measured edge of absorption, by our tests."], "values": {"electron_mass_mₑ": 1.2, "electron_masses_by_direction_mₑ": {"in the ab plane": 12, "along c": 0.42}, "electron_density_of_states_mass_mₑ": 2.6, "effective_density_of_conduction_states_at_300_K_per_cm3": 1e+20, "conduction_bottom_at": "Γ", "distance_to_the_next_conduction_band_eV": 0.17, "hole_mass_mₑ": 6.0, "hole_masses_by_direction_mₑ": {"in the ab plane": 16, "along c": 2.7}, "hole_density_of_states_mass_mₑ": 12, "effective_density_of_valence_states_at_300_K_per_cm3": 1e+21, "valence_top_at": "Γ", "distance_to_the_next_valence_band_eV": 0.0}, "structure": {"cell": {"a": 9.103, "c": 7.784}, "sites": [["K", "3f", 0.3953, 0, 0], ["K", "3g", 0.4015, 0, 0.5], ["Ta", "6i", 0.7629, 0, 0.2501], ["Si", "4h", "1/3", "2/3", 0.2109], ["O", "2c", "1/3", "2/3", 0], ["O", "3f", 0.7262, 0, 0], ["O", "3g", 0.7728, 0, 0.5], ["O", "6i", 0.1767, 0, 0.2314], ["O", "12l", 0.1808, 0.6948, 0.2733]], "relaxed_in": "r²SCAN", "starting_structure": "a measured one from the Crystallography Open Database"}, "ground_state": {"method": "r²SCAN", "program": "dft", "energy_above_hull_meV_per_atom": 6, "magnetic_order": "none"}, "notes_on_the_results": {"notes": ["Two bands meet at the valence top, to within 5 meV.", "The remaining notes are on the crystal's structure and ground state.", "The crystal lies 6 meV per atom above another structure of this formula, one built by analogy with a form of K₃U₃Si₂O₁₃, in space group P31c."]}, "run_times": {"this_property": ["r²SCAN single point with band energies, 5 runs (42 atoms, 3×3×3 k-mesh): from 20 s (bands at 20 k-points) to 2.2 min (bands at 320 k-points) on 16 vCPUs (AMD EPYC), summing to 7.2 min.", "BoltzTraP2, band interpolation and Boltzmann transport (42 atoms, 11 bands, 325 irreducible k-points): 4 s on 4 vCPUs (AMD EPYC).", "Together these used 1.9 vCPU-hours."]}}